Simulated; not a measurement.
{"fragment": "AlH(acac)", "formula": "AlC5H8O2", "abbreviations": {"acac": "acetylacetonate, C5H7O2"}, "face": "CoAl(110)", "about": "Part of a network of reactions for the thermal atomic layer deposition of CoAl on itself. The slab was cut from the crystal at rev-vdW-DF2's lattice (a = 2.839 Å), and is 6.2 Å thick, with its lowest 50% of atoms held and Al and Co outermost. It's the face that NiAl and RhAl have lowest in rev-vdW-DF2, and its surface energy is 5% above that of CoAl's own lowest, (210), at the middle of the film's range of chemical potentials. In rev-vdW-DF2's tests of this slab with Cl, CO and an adatom, a finer k-mesh than the energies' moved an energy of adsorption by up to 0.02 eV (0.8%), a wider cell (where the site was the same) by 0.006 eV (0.3%), and more held layers by 0.04 eV (1.9%), where the percentages are of those energies' mean size. The clean slab has no moment in rev-vdW-DF2, but r²SCAN+rVV10 has a magnetic state that is 41 meV an atom lower, which isn't used.", "method": "Plane-wave PAW DFT. rev-vdW-DF2 made the structures and vibrations, from starts that learned potentials proposed, and r²SCAN+rVV10, optB88-vdW and RPBE are single points on those structures. optB88-vdW is close kin to rev-vdW-DF2, so their agreement shows little, and RPBE has no dispersion, so it binds large fragments too weakly. A star marks what is adsorbed. Each fragment is alone in its cell on a clean face, where a film that grows is crowded and rough. Energies are electronic, with no zero-point energy unless they say so. The slab is Al32Co32, with its lowest 32 atoms held, in a cell of 0.91 nm² by 25 Å, with a dipole correction. Its k-mesh is 2×2 shifted for structures and 3×3 shifted for energies, which are extrapolated from a Gaussian smearing of 0.2 eV. Each energy had a search for lower electronic states. rev-vdW-DF2's also tested for a magnet, and the other methods have spin only where it found one. Free molecules and solids were relaxed in rev-vdW-DF2 too, in cells and meshes of their own, and each method has one cutoff for them and the slab. Atoms count as bonded within 1.22 times the sum of their covalent radii plus 0.1 Å, and hollows of different stacking aren't told apart. Wavenumbers are with the slab held still, so by the reduced mass the stretch of a bond to one of its atoms is too low, by up to about half where that atom is much the lighter.", "search": "The learned potential PET-MAD relaxed 112 starts, which were made by docking it at random sites. It then tried 96 changes to the lowest. Another learned potential relaxed 144 more starts. DFT relaxed 3 of the proposed structures.", "known_errors": ["Against 9 binding energies of H, O and small molecules on Ru, Rh and Ir, derived from measurements, the mean absolute error was 0.33 eV (29% of the mean size) in rev-vdW-DF2, 0.49 (43%) in r²SCAN+rVV10, 0.33 (29%) in optB88-vdW and 0.29 (25%) in RPBE. In rev-vdW-DF2, all of them were too strong. RPBE's error is mostly that of NH₃ and two alkanes, which it binds too weakly or not at all. In rev-vdW-DF2, 7 differences between them of over 0.2 eV (0.61 on average) were 25% off, and 100% had the right sign. So rev-vdW-DF2 missed our pass mark (0.2 eV and 25%, with differences under 50% off and 85% right in sign). Trends between faces are barely tested. No measured case had a halogen, a precursor or a large ligand, or was on Mo or a compound.", "In all 26 whole reactions that were checked against tabulated enthalpies (of metal halides, carbonyls and RuO₄), all four methods put the way from the gaseous precursor to the film too far uphill, by a mean 1.6 to 1.9 eV a molecule (47% to 57% of the mean size). Their spread doesn't show this error, and how it's shared among the steps is unknown.", "A random 75 early fragments were searched again, about three times as hard and from another seed. In rev-vdW-DF2 that found a state over 0.1 eV lower (3% of a mean formation energy) in 6 of them, by at most 0.8 eV. The larger ones among them had had about 50 to 65 starts on PET-MAD, where later ones have 112."], "first_starts_that_became_something_else_on_PET-MAD": {"Al(acac)* + H*": 32, "AlH(CH3C(O)CHC(CH2)O)* + H*": 1, "AlH(cyclo[C(CH3)(O)C(CH3)(O)CH])*": 1, "AlH2O(CH3CCC(CH3)O)*": 1, "others": 1}, "formation_energy_eV": {"reaction": "Al(solid) + 5 CH4(g) + 2 H2O(g) → AlH(acac)* + 8 H2(g)", "rev-vdW-DF2": 1.39, "r²SCAN+rVV10": 1.69, "optB88-vdW": 1.13, "RPBE": 3.16, "range": "2.03 eV, 110% of their mean size (0.56 eV without RPBE)", "signs": "agree"}, "in_rev-vdW-DF2": {"bonded": "Al to 2 Al and 2 Co; H to 1 Co", "bonds_to_the_slab_Å": {"Al1–Co(s)": [2.33, 2.43], "Al1–Al(s)": [2.81, 2.82], "H16–Co(s)": [1.53]}, "own_bonds_Å": {"C2–C6": 1.5, "Al1–O7": 1.84, "C6–O7": 1.3, "C6–C8": 1.4, "C8–C10": 1.4, "C10–C11": 1.49, "Al1–O15": 1.84, "C10–O15": 1.29, "Al1–H16": 2.01}, "bader_charge_e": 0.72, "bader_charges_e": {"Al1": 2.02, "C2": 0.02, "C6": 0.73, "O7": -1.3, "C8": -0.05, "C10": 0.73, "C11": 0.01, "O15": -1.31}, "work_function_eV": {"clean": 5.0, "with_it": 3.4}, "d_band_centre_of_the_bonded_atoms_when_clean_eV": -0.72, "largest_move_of_a_slab_atom_Å": 0.12, "wavenumbers_cm-1": "16 36 44 86 100 115 125 158 164 169 235 267 323 371 388 410 532 538 602 604 643 690 783 933 936 1003 1006 1015 1017 1169 1283 1341 1346 1361 1412 1414 1427 1430 1520 1520 1792 2929 2938 2997 3000 3053 3054 3118", "structure_Å": "Al1 0.00 0.00 1.80; C2 2.91 -0.03 4.65; H3 3.70 0.08 3.88; H4 2.93 -1.09 4.95; H5 3.15 0.61 5.50; C6 1.59 0.29 4.03; O7 1.21 -0.51 3.09; C8 0.84 1.40 4.44; H9 1.24 2.04 5.22; C10 -0.44 1.68 3.94; C11 -1.25 2.83 4.45; H12 -0.79 3.32 5.31; H13 -2.27 2.48 4.70; H14 -1.38 3.56 3.63; O15 -1.00 0.99 3.00; H16 1.12 1.62 1.38; Al(s) -1.64 1.27 -0.10; Al(s) 1.76 -1.14 -0.09; Co(s) 0.89 1.24 -0.08; Co(s) -0.73 -1.06 -0.13"}, "run_times": ["a search for a fragment's poses with the learned potential PET-MAD (80 atoms): 1,042 s on 16 vCPUs (AMD EPYC).", "relaxations with a learned potential, and not DFT (80 atoms): 37 s on one shared H100.", "rev-vdW-DF2 relaxation of a slab, 4 runs (64 to 80 atoms): 17 to 261 s each on 16 vCPUs (AMD EPYC).", "rev-vdW-DF2 single point on a slab, with a search for lower electronic states, 3 runs (64 to 80 atoms): 11 to 326 s each on 16 vCPUs (AMD EPYC).", "r²SCAN+rVV10 single point on a slab, with a search for lower electronic states, 2 runs (64 to 80 atoms): 66 to 124 s each on 16 vCPUs (AMD EPYC).", "optB88-vdW single point on a slab, with a search for lower electronic states, 2 runs (64 to 80 atoms): 23 to 35 s each on 16 vCPUs (AMD EPYC).", "RPBE single point on a slab, with a search for lower electronic states, 2 runs (64 to 80 atoms): 18 to 23 s each on 16 vCPUs (AMD EPYC).", "rev-vdW-DF2 force constants of an adsorbate by finite differences in the DFT code, 3 runs (80 atoms): 258 to 433 s each on 16 vCPUs (AMD EPYC)."]}